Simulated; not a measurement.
{"formula": "RbFePdF6", "space_group": "P312", "property": "magnetic ground state among collinear orders", "method": {"name": "r²SCAN+U (U = 2.5 eV on Fe)", "program": "dft", "known_error": "On oxides and halides with a U in our tests, it told rightly whether a magnet has a net moment or is an antiferromagnet in 158 of 184, missed measured ordered moments by 0.3 μB on average, and gave an order to 10 of 11 that really have none. Its competing phases and elements may have used any of our builds. Put on one zero, their energies agreed within 0.13 meV per atom in nine of ten, but about one magnetic run in fifty ended in another state."}, "notes": ["The moments are spins alone, and a site's is that within a sphere whose radius is about 0.4 of its atom's shortest bond."], "caution": "Some of these results are doubtful; see the notes after them.", "structure": {"cell": {"a": 5.565, "c": 5.942}, "sites": [["Rb", "1a", 0, 0, 0], ["Fe", "1d", "1/3", "2/3", 0.5], ["Pd", "1f", "2/3", "1/3", 0.5], ["F", "6l", 0.031, 0.3897, 0.6833]], "relaxed_in": "r²SCAN+U (U = 2.5 eV on Fe)", "starting_structure": "a calculated one from the Alexandria database"}, "values": {"magnetic_order": "ferrimagnetic", "kind_of_order_is_decided_in_this_method": false, "net_moment_μB_per_formula_unit": 3.0, "magnetisation_T": 0.22, "site_moments_μB": {"Fe": 4.09, "Pd": -1.42}, "list_of_orders": [{"order": "spins opposed in all of the Fe–Pd pairs at 3.19 Å and all of the Fe–Fe pairs at 6.02 Å", "energy_meV_per_magnetic_atom": -5.8}, {"order": "the ground state's order (spins opposed in all of the Fe–Pd pairs at 3.19 Å and none of the Fe–Fe pairs at 6.02 Å)", "energy_meV_per_magnetic_atom": -5.8}, {"order": "spins opposed in 2/3 of the Fe–Pd pairs at 3.19 Å and half of the Fe–Fe pairs at 6.02 Å", "energy_meV_per_magnetic_atom": -4.0}, {"order": "parallel spins", "energy_meV_per_magnetic_atom": 0}]}, "ground_state": {"method": "r²SCAN+U", "program": "dft", "energy_above_hull_meV_per_atom": 37}, "notes_on_the_results": {"notes": ["By their coarse meshes of k-points, the list's energies can be several meV off.", "The magnetic order is undecided, since the lowest states are too close to rank with confidence. One of them has opposed spins and no net moment, and the values are for another. Spins are opposed in all of the Fe–Pd pairs at 3.21 Å.", "This is the lowest state found from 11 collinear starts. The list's distances and energies, per Fe or Pd atom, are from rougher runs with fewer k-points, on the structure relaxed from parallel spins. With the two compared states relaxed and with the full k-points, this state lies 9.2 meV per Fe or Pd atom below parallel spins. The list leaves out further states, from −4.0 up.", "The crystal has moments on Pd, which has no U, and in our tests on such compounds the gap in r²SCAN+U was typically a third of HSE06's."]}}